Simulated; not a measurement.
{"formula": "ScNi4Ga2Al", "space_group": "R-3m", "property": "plasma frequency and Fermi velocity", "method": {"name": "r²SCAN", "program": "The DFT code and BoltzTraP2 26.3.1", "known_error": "In our tests on 28 metals, its plasma frequencies missed the measured ones by 13% in the median and were mostly too high, most of all in the magnets Fe and FeSn, at 1.7 and 2.6 times the measured."}, "notes": ["BoltzTraP2 interpolated the bands from 4336 irreducible k-points. The sums over the Fermi surface are at 300 K, without spin–orbit coupling. The plasma frequency is Drude's, unscreened. All electrons are taken to have one mean free path λ, which isn't calculated. Correlations that make electrons heavier are left out."], "structure": {"cell": {"a": 4.135, "c": 20.524}, "sites": [["Sc", "3a", 0, 0, 0], ["Ni", "6c", 0, 0, 0.1285], ["Ni", "6c", 0, 0, 0.3827], ["Ga", "6c", 0, 0, 0.2502], ["Al", "3b", 0, 0, 0.5]], "relaxed_in": "r²SCAN", "starting_structure": "a calculated one from the Alexandria database"}, "values": {"plasma_frequency_eV": 5.53, "rms_fermi_velocity_1e5_m_per_s": 5.65, "resistivity_times_mean_free_path_1e-16_ohm_m2": 9.33, "lowest_plasma_frequency_eV": 5.16, "highest_plasma_frequency_eV": 5.7, "resistivity_times_mean_free_path_along_best_axis_1e-16_ohm_m2": 8.74, "resistivity_times_mean_free_path_along_worst_axis_1e-16_ohm_m2": 10.8}, "ground_state": {"method": "r²SCAN", "program": "dft", "energy_above_hull_meV_per_atom": 58, "magnetic_order": "none"}, "notes_on_the_results": {"notes": ["The plasma frequency is 5.70 eV in the ab plane and 5.16 along c, with a root mean square of 5.53. On their own k-mesh, these sums have 0.46 states per eV and atom at the Fermi level.", "The resistivity times λ is 8.74 × 10⁻¹⁶ Ω m² in the ab plane and 10.8 along c, with a harmonic mean of 9.33."]}, "run_times": {"this_property": ["r²SCAN single point with band energies, 2 runs (8 atoms, 500 k-points): 9 s (bands at 98 k-points) and 11 s (bands at 213 k-points) on 4 vCPUs (AMD EPYC).", "r²SCAN single point with band energies, 9 runs (8 atoms, 500 k-points): from 8 s (bands at 320 k-points) to 20 s (bands at 1,513 k-points) on 16 vCPUs (AMD EPYC), summing to 2.1 min.", "BoltzTraP2, band interpolation and Boltzmann transport, 4 runs (8 atoms, 5 bands): from 6 s (213 irreducible k-points) to 18 s (1,513 irreducible k-points) on 4 vCPUs (AMD EPYC), summing to 37 s.", "BoltzTraP2, band interpolation and Boltzmann transport (8 atoms, 5 bands, 4,336 irreducible k-points): 90 s on 32 vCPUs (AMD EPYC).", "Together these used 85 vCPU-minutes."]}}